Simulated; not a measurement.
{"formula": "ScRhIrSi2", "space_group": "I-4m2", "property": "Mössbauer parameters", "of": {"nucleus": "193Ir"}, "method": {"name": "r²SCAN", "program": "dft", "known_error": "These runs use's own PAW data, which differ from the ground state's."}, "notes": ["Spin–orbit coupling is left out, which can move the gradients at and beside Ir. In our tests it moved some heavy elements' by next to nothing, and Bi's in Bi₂Se₃ by over half."], "structure": {"cell": {"a": 3.987, "c": 9.75}, "sites": [["Sc", "2a", 0, 0, 0], ["Rh", "2c", 0, 0.5, 0.25], ["Ir", "2d", 0, 0.5, 0.75], ["Si", "4e", 0, 0, 0.3803]], "relaxed_in": "r²SCAN", "starting_structure": "a calculated one from the Open Quantum Materials Database"}, "values": {"sites": {"Ir": {"isomer_shift_mm_per_s": 0.12, "quadrupole_splitting_mm_per_s": 0.46, "Vzz_1e21_V_per_m2": 2.96, "asymmetry": 0, "Vzz_axis": "along c"}}}, "ground_state": {"method": "r²SCAN", "program": "dft", "energy_above_hull_meV_per_atom": 0, "magnetic_order": "none"}, "notes_on_the_results": {"notes": ["The parameters are for atoms at rest. Velocities are for the γ ray of 73 keV. The splitting has the sign of eQVzz, for the ground level's tabulated quadrupole moment Q of +751 mb (Stone, IAEA, INDC(NDS)-0833, 2021).", "By Löwdin's projections in the DFT code, Ir's d orbitals hold 8.13 electrons, and dxy + dx²−y² − (dxz + dyz)/2 − dz² is −0.11, with z along the axis of Vzz. These counts move charge from anions to cations, so they compare only between sites with like neighbours, and to about 0.03 electron. A positive imbalance makes Vzz more positive, but uneven p orbitals, which aren't counted, often outweigh it.", "The isomer shift is against Ir metal, from the density at the nucleus by a straight line that is fitted to the measured shifts of 7 sites. So few sites make the known error itself unsure, and five of them are complex ions, which we calculated in salts of our own choice."]}, "run_times": {"this_property": ["r²SCAN single point with electric field gradients (5 atoms, 5,400 k-points): 57 s on 4 vCPUs (Intel Xeon).", "r²SCAN single point with electric field gradients on a coarser k-mesh as a check (5 atoms, 3,087 k-points): 18 s on 4 vCPUs (Intel Xeon).", "r²SCAN single point (5 atoms, 1,125 k-points): 10 s on 4 vCPUs (AMD EPYC).", "Together these used 5.7 vCPU-minutes."]}}